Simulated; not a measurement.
{"formula": "Au4In3Ge", "space_group": "Pmm2", "property": "optical response and colour of a metal", "method": {"name": "r²SCAN", "program": "dft", "known_error": "In our tests on 21 metals, its reflectance near 633 nm missed the measured one by 4 percentage points in the median, but by 19 to 28 in copper, TiN and AuAl₂, and in an earlier test by 38 in VN."}, "notes": ["The spectrum is that of independent particles, without local fields or spin–orbit coupling. The free electrons' damping isn't calculated, but taken as 0.1 eV. The transitions between bands are smeared by 0.1 eV, and their lifetimes, which would smooth peaks and dips, are left out.", "A reflectance is a flat surface's at normal incidence, and the colour is that of its mirror reflection in daylight. They and ε are means over polarisations. The film is free-standing and has that mean ε, and the sunlight is AM1.5G. The sphere is far smaller than the wavelength, and a value for a range is a mean over photon energy.", "r²SCAN puts the filled d bands of Au too high, so any transitions from them begin too low, in a true metal by some tenths of an eV.", "The lowest plasmon is taken as the first energy at which ε₁ rises through zero with an ε₂ under 2, or under 5 if that zero is sharp. The strongest peak of energy loss can lie far higher. Over 8 eV ε₁ often grazes zero, so the plasmon can be many eV wide, and another zero could have counted. Its energy hasn't been tested against measurement."], "values": {"unscreened_plasma_energy_of_free_electrons_eV": 6.15, "least_unscreened_plasma_energy_over_polarisations_eV": 5.06, "polarisation_of_plasmon_and_onset": "along b", "lowest_plasmon_eV": 11.72, "interband_onset_eV": null, "reflectance_percent": {"450 nm": 77, "550 nm": 78, "633 nm": 79, "650 nm": 79}, "permittivity_at_633_nm": {"ε1": -26, "ε2": 24}, "interband_ε2": {"0.5 eV": 159, "0.75 eV": 92, "1 eV": 59, "1.25 eV": 51, "1.5 eV": 37, "2 eV": 22, "3 eV": 8.2, "5 eV": 3.9}, "plasmonic_quality_−ε1/ε2_at_633_nm": 1.1, "colour_CIELAB": {"L*": 91, "a*": 0, "b*": 1, "C*": 1}, "sunlight_absorbed_by_an_opaque_piece_percent": 20, "daylight_through_a_10_nm_film_percent": 17, "width_of_hyperbolic_range_eV": 0.0, "absorption_of_a_small_sphere_in_water_um2_per_um3": {"400 to 700 nm": 9.3, "700 to 1350 nm": 2.2}, "mean_interband_ε2_from_800_to_2500_nm": 73}, "structure": {"cell": {"a": 3.675, "b": 4.216, "c": 10.58}, "sites": [["Au", "1a", 0, 0, 0], ["Au", "1b", 0, 0.5, 0.1846], ["Au", "1c", 0.5, 0, 0.5088], ["Au", "1d", 0.5, 0.5, 0.6975], ["In", "1a", 0, 0, 0.7423], ["In", "1b", 0, 0.5, 0.4496], ["In", "1c", 0.5, 0, 0.2419], ["Ge", "1d", 0.5, 0.5, 0.9504]], "relaxed_in": "r²SCAN", "starting_structure": "a guess, made by putting other elements into another crystal's structure, and relaxing or resizing it with learned potentials"}, "ground_state": {"method": "r²SCAN", "program": "dft", "energy_above_hull_meV_per_atom": 57, "magnetic_order": "none"}, "notes_on_the_results": {"notes": ["The free electrons' plasma energy is 6.15 eV (6.5 along a, 6.7 along b and 5.1 along c). The plasmon is given for light polarised along b, where the crystal conducts best. With the transitions between bands, the lowest plasmon lies at 11.72 eV, where that polarisation's ε₁ rises through zero and ε₂, with the free electrons' part, is 1.1.", "For light polarised along b, the ε₂ of the transitions between bands is already over 1 at 0.3 eV, the lowest energy that is looked at, so no onset is given. A clear window, in which it stays under 1 just above the plasmon, is looked for only where the plasmon lies under 5 eV.", "At 633 nm, depending on the polarisation, it reflects 82% along a, 80% along b and 75% along c, a contrast of 6 points by the unrounded values.", "The absorption of a small sphere of it in water has no strong, clear peak between 0.5 and 5 eV, but rises to 133 μm² per μm³ by 5 eV. The sphere's plasmon needs ε₁ near −3.5 and a small ε₂."]}, "run_times": {"this_property": ["r²SCAN single point with independent-particle optics (8 atoms, 378 k-points, 189-point k-mesh for the optics, 116 bands, k·p interpolation between the k-points): 90 s on 4 vCPUs (AMD EPYC)."]}}